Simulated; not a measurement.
{"formula": "Li2LaYSe4", "space_group": "P2/m", "property": "effective masses", "method": {"name": "r²SCAN without spin–orbit coupling or phonons, as the bare bands' conductivity masses, averaged over each edge's carriers at 300 K", "program": "The DFT code and BoltzTraP2 26.3.1", "known_error": "In our tests against HSE06 with spin–orbit coupling, r²SCAN's mean masses were 8% off for the electrons of 12 semiconductors and 13% off for the holes of nine, which were mostly too light."}, "notes": ["A carrier's mass is the harmonic mean over directions.", "The distance to the next band is the least at one k-point, among the states within 0.1 eV of the edge.", "Coordinates of k are in the reciprocal axes of the conventional cell.", "The remaining notes are on the crystal's structure and ground state.", "The gap in r²SCAN is typically 20 to 30% too narrow, by our tests."], "structure": {"cell": {"a": 6.945, "b": 4.18, "c": 7.254, "beta": 110.38}, "sites": [["Li", "1a", 0, 0, 0], ["Li", "1f", 0, 0.5, 0.5], ["La", "1e", 0.5, 0.5, 0], ["Y", "1g", 0.5, 0, 0.5], ["Se", "2m", 0.2423, 0, 0.7355], ["Se", "2n", 0.2468, 0.5, 0.2593]], "relaxed_in": "r²SCAN", "starting_structure": "a calculated one from the Alexandria database"}, "values": {"electron_mass_mₑ": 0.54, "electron_masses_by_direction_mₑ": {"at 9° from c": 0.46, "along b": 0.55, "at 9° from the normal to the bc plane": 0.64}, "electron_density_of_states_mass_mₑ": 0.7, "effective_density_of_conduction_states_at_300_K_per_cm3": 1.5e+19, "conduction_bottom_at": "zone-boundary point k = (0.5, 0.5, −0.5)", "distance_to_the_next_conduction_band_eV": 0.09, "hole_mass_mₑ": 0.9, "hole_masses_by_direction_mₑ": {"normal to the bc plane": 0.43, "along c": 2.0, "along b": 2.1}, "hole_density_of_states_mass_mₑ": 2.3, "effective_density_of_valence_states_at_300_K_per_cm3": 9e+19, "valence_top_at": "Γ", "distance_to_the_next_valence_band_eV": 0.12}, "ground_state": {"method": "r²SCAN", "program": "dft", "energy_above_hull_meV_per_atom": 26, "magnetic_order": "none"}, "run_times": {"this_property": ["r²SCAN single point with band energies, 2 runs (8 atoms, 48 k-points): 10 s (bands at 1 k-point) and 24 s (bands at 78 k-points) on 4 vCPUs (Intel Xeon).", "r²SCAN single point with band energies, 4 runs (8 atoms, 48 k-points): from 6 s (bands at 297 k-points) to 14 s (bands at 320 k-points) on 16 vCPUs, summing to 35 s.", "BoltzTraP2, band interpolation and Boltzmann transport (8 atoms, 5 bands, 607 irreducible k-points): 7 s on 4 vCPUs (AMD EPYC).", "Together these used 12 vCPU-minutes."]}}